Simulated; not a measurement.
{"formula": "AgAu8Ga2", "space_group": "C2/m", "property": "relaxed structure and formation energy", "method": {"name": "r²SCAN", "program": "dft", "known_error": "On alloys and other crystals with few anions or none in our tests, it missed measured formation enthalpies by 0.05 eV per atom and volumes by 1.5% on average. Its competing phases and elements may have used any of our builds. Put on one zero, their energies agreed within 0.13 meV per atom in nine of ten, but about one magnetic run in fifty ended in another state."}, "notes": ["A learned potential took the relaxation's first steps, and DFT finished it. No distortion of lower symmetry was looked for, except any that an order of spins or orbitals brings, so the crystal may be unstable against one.", "The values with spin–orbit coupling rest on a further run, with no atom moved. All the others leave it out.", "The hull is built from a list of measured and predicted phases of these elements, in the same method. Most of those were relaxed by a learned potential and then loosely by DFT, which in a few left the potential's cell as it was.", "In our tests the cohesive energies of 22 transition metals missed by 0.4 eV per atom on average, and a compound carries its elements' errors in proportion.", "The states at the Fermi level are averaged over about 0.1 eV.", "A label such as Au1 counts that element's sites, in the structure's order.", "The formation energy is relative to fcc Ag, fcc Au and α-Ga.", "Our list of phases has no other structure of this formula, so none was compared."], "values": {"formation_energy_eV_per_atom": -0.075, "energy_above_hull_meV_per_atom": 32, "cohesive_energy_eV_per_atom": 3.34, "band_gap_eV": 0.0, "states_at_fermi_level_per_eV_per_atom": 0.23, "unenhanced_sommerfeld_coefficient_mJ_per_K2_per_mol_of_atoms": 0.53, "density_g_per_cm3": 15.85, "volume_Å3_per_atom": 17.37, "magnetic_order": "none", "formation_energy_with_spin_orbit_eV_per_atom": -0.077, "band_gap_with_spin_orbit_eV": 0.0, "states_at_fermi_level_with_spin_orbit_per_eV_per_atom": 0.23, "dimensions_of_bonding": 3, "is_polar": false, "nearest_neighbours_Å": {"Au–Ga": 2.6, "Ag–Au": 2.86}, "neighbours": {"Ag": "12 Au at 2.86 to 3.11 Å [cuboctahedron]", "Au1": "3 Ga (2 at 2.68 and 1 at 3.44 Å), 8 Au at 2.86 to 3.08 Å and 1 Ag at 2.90 Å", "Au2": "3 Ga (1 at 2.60 and 2 at 2.86 Å), 8 Au at 2.84 to 3.16 Å and 1 Ag at 2.87 Å [cuboctahedron]", "Au3": "3 Ga (1 at 2.65 and 2 at 2.79 Å), 7 Au at 2.87 to 3.16 Å and 2 Ag at 3.11 Å", "Au4": "1 Ga at 2.76 Å, 9 Au at 2.84 to 3.15 Å and 2 Ag at 2.86 Å [cuboctahedron]", "Ga": "10 Au (9 at 2.60 to 2.86 and 1 at 3.44 Å)"}, "shortest_distances_of_other_pairs_Å": {"Ga–Ga": 3.55}, "lowest_mixture_of_other_formulas": [{"formula": "Au3Ga2", "space_group": "Pnma", "share_of_atoms": 0.455, "formation_energy_eV_per_atom": -0.187, "structure_is_from": "Alexandria"}, {"formula": "AgAu8", "space_group": "I4/mmm", "share_of_atoms": 0.327, "formation_energy_eV_per_atom": -0.028, "structure_is_from": "Alexandria"}, {"formula": "AgAu3", "space_group": "Pm-3m", "share_of_atoms": 0.218, "formation_energy_eV_per_atom": -0.06, "structure_is_from": "the Materials Project"}], "energy_above_that_mixture_meV_per_atom": 32}, "structure": {"cell": {"a": 15.283, "b": 4.023, "c": 6.655, "beta": 110.98}, "sites": [["Ag", "2a", 0, 0, 0], ["Au", "4i", 0.0942, 0, 0.464], ["Au", "4i", 0.1766, 0, 0.9386], ["Au", "4i", 0.3422, 0, 0.7597], ["Au", "4i", 0.4584, 0, 0.2585], ["Ga", "4i", 0.2927, 0, 0.3349]], "relaxed_in": "r²SCAN", "before_relaxation": {"source": "a calculated one from the Alexandria database", "space_group": "C2/m", "cell": {"a": 15.284, "b": 4.142, "c": 6.573, "beta": 109.08}, "sites": [["Ag", "2a", 0, 0, 0], ["Au", "4i", 0.094, 0, 0.464], ["Au", "4i", 0.178, 0, 0.9326], ["Au", "4i", 0.3462, 0, 0.7711], ["Au", "4i", 0.4577, 0, 0.2603], ["Ga", "4i", 0.2882, 0, 0.3406]]}}, "notes_on_the_results": {"notes": ["No lower state came from starting with parallel spins."]}, "run_times": {"relaxation_and_ground_state": ["The learned potential PET-MAD, first guess at the structure, which DFT may not use (11 atoms): 13 s on 4 vCPUs (Intel Xeon).", "r²SCAN single point, 2 runs (11 atoms): 16 s (48 k-points, spin-polarised) and 18 s (200 k-points, light settings) on 4 vCPUs (AMD EPYC).", "r²SCAN single point, 3 runs (11 atoms): from 10 s (450 k-points) to 12 s (200 k-points, spin-polarised, light settings) on 16 vCPUs (AMD EPYC), summing to 33 s.", "r²SCAN relaxation, 2 runs (11 atoms): 17 s (192 k-points, 8 steps) and 25 s (450 k-points, 5 steps) on 16 vCPUs (AMD EPYC).", "r²SCAN single point with band energies (11 atoms, 240 k-points, bands at 366 k-points): 14 s on 16 vCPUs (AMD EPYC).", "r²SCAN single point with density of states (11 atoms, 135 k-points, 1,080-point k-mesh for the density of states): 10 s on 16 vCPUs (Intel Xeon).", "r²SCAN+SOC single point with density of states (11 atoms, 135 k-points, 1,080-point k-mesh for the density of states): 53 s on 16 vCPUs (AMD EPYC).", "Together these used 44 vCPU-minutes."]}}